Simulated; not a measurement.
{"formula": "Ba7Ta3O15", "space_group": "P1", "property": "relaxed structure and formation energy", "method": {"name": "r²SCAN", "program": "dft", "known_error": "On oxides and halides in our tests, it missed measured formation enthalpies by 0.07 eV per atom and volumes by 1% on average. Its competing phases and elements may have used any of our builds. Put on one zero, their energies agreed within 0.13 meV per atom in nine of ten, but about one magnetic run in fifty ended in another state."}, "notes": ["The values with spin–orbit coupling rest on a further run, with no atom moved and the spins started along c. All the others leave it out.", "The hull is built from a list of measured and predicted phases of these elements, in the same method. Most of those were relaxed by a learned potential and then loosely by DFT, which in a few left the potential's cell as it was.", "In our tests the cohesive energies of 22 transition metals missed by 0.4 eV per atom on average, and a compound carries its elements' errors in proportion.", "A label such as Ba1 counts that element's sites, in the structure's order.", "The formation energy is relative to bcc Ba, bcc Ta and O₂ molecules.", "Our list of phases has no other structure of this formula, so none was compared.", "Where the moments lie on non-metals, the gap in r²SCAN can be far narrower than a hybrid functional's.", "r²SCAN can choose the wrong magnetic order, or give one to a crystal that really has none."], "caution": "Some of these results are doubtful; see the notes after them.", "values": {"formation_energy_eV_per_atom": -3.126, "energy_above_hull_meV_per_atom": 21, "cohesive_energy_eV_per_atom": 6.36, "band_gap_eV": 0.87, "gap_is_direct": false, "least_direct_gap_eV": 0.92, "density_g_per_cm3": 6.97, "volume_Å3_per_atom": 16.62, "magnetic_order": "ferromagnetic", "kind_of_order_is_decided_in_this_method": false, "net_moment_μB_per_formula_unit": 1.0, "formation_energy_with_spin_orbit_eV_per_atom": -3.124, "band_gap_with_spin_orbit_eV": 0.86, "dimensions_of_bonding": 3, "is_polar": true, "nearest_neighbours_Å": {"Ta–O": 1.86, "Ba–O": 2.55}, "neighbours": {"Ba1, Ba5 and Ba13": "7 O at 2.55 to 2.84 Å", "Ba2": "11 O at 2.60 to 3.54 Å and 1 Ta at 3.55 Å", "Ba3 and Ba9": "10 O at 2.59 to 3.48 Å [more O from 3.66 Å]", "Ba4": "12 O at 2.72 to 3.55 Å", "Ba6 and Ba12": "10 O at 2.61 to 3.40 Å [1 more O at 3.62 to 3.69 Å]", "Ba7": "10 O at 2.62 to 3.60 Å and 2 Ta at 3.52 and 3.58 Å [1 more O at 3.74 Å]", "Ba8 and Ba14": "9 O at 2.61 to 3.17 Å [more O from 3.66 Å]", "Ba10": "7 O at 2.55 to 2.79 Å [distorted BaO₇ pentagonal bipyramid]", "Ba11": "10 O at 2.78 to 3.37 Å [2 more O at 3.61 to 3.63 Å]", "Ta1, Ta2, Ta3, Ta4 and Ta5": "6 O (5 at 1.86 to 2.05 and 1 at 2.31 to 2.40 Å) [TaO₆ octahedron, uneven bonds, angles 68 to 105°]", "Ta6": "5 O at 1.89 to 1.98 Å [TaO₅ square pyramid]", "O1, O14, O19, O24, O25 and O30": "1 Ta at 1.87 to 2.05 Å and 4 Ba at 2.61 to 3.10 Å", "O2, O3, O8, O11, O16 and O26": "1 Ta at 1.86 to 2.04 Å and 4 Ba (3 at 2.57 to 3.03 and 1 at 3.19 to 3.55 Å)", "O4, O7, O12 and O13": "2 Ta (1 at 1.89 to 2.01 and 1 at 2.31 to 2.39 Å) (168 to 176° apart) and 4 Ba at 2.73 to 3.13 Å", "O5, O9, O21, O23 and O27": "1 Ta at 1.86 to 2.00 Å and 5 Ba (3 at 2.55 to 2.89 and 2 at 3.23 to 3.66 Å)", "O6": "1 Ta at 1.89 Å and 4 Ba (2 at 2.62 to 2.68 and 2 at 3.03 to 3.17 Å)", "O10, O15, O18 and O28": "1 Ta at 1.93 to 1.99 Å and 5 Ba at 2.55 to 3.48 Å", "O17": "2 Ta at 1.98 and 2.40 Å (166° apart) and 4 Ba (2 at 2.71, 1 at 3.03 and 1 at 3.05 Å)", "O20 and O29": "1 Ta at 1.87 to 2.04 Å and 3 Ba at 2.57 to 2.85 Å", "O22": "1 Ta at 2.04 Å and 4 Ba at 2.65 to 3.16 Å"}, "shortest_distances_of_other_pairs_Å": {"Ba–Ta": 3.51, "Ba–Ba": 3.57}, "lowest_mixture_of_other_formulas": [{"formula": "Ba4Ta2O9", "space_group": "P6_3/m", "share_of_atoms": 0.6, "formation_energy_eV_per_atom": -3.232, "structure_is_from": "the Materials Project"}, {"formula": "Ba5Ta2O9(O2)", "space_group": "C2/c", "share_of_atoms": 0.36, "formation_energy_eV_per_atom": -3.048, "structure_is_by_analogy": true}, {"formula": "BaO", "space_group": "Fm-3m", "share_of_atoms": 0.04, "formation_energy_eV_per_atom": -2.759, "structure_is_from": "the Materials Project"}], "energy_above_that_mixture_meV_per_atom": 21}, "structure": {"cell": {"a": 9.007, "b": 10.622, "c": 10.641, "alpha": 79.57, "beta": 64.62, "gamma": 64.59}, "sites": [["Ba", "1a", 0, 0, 0], ["Ba", "1a", -0.0202, 0.9268, 0.6556], ["Ba", "1a", 0.0643, 0.1371, 0.2728], ["Ba", "1a", 0.1602, 0.332, 0.84], ["Ba", "1a", 0.1733, 0.4689, 0.1727], ["Ba", "1a", 0.2986, 0.5133, 0.4324], ["Ba", "1a", 0.3932, 0.7207, 0.0558], ["Ba", "1a", 0.4093, 0.9215, 0.6488], ["Ba", "1a", 0.5027, 0.1258, 0.2655], ["Ba", "1a", 0.6323, 0.1729, 0.5311], ["Ba", "1a", 0.6625, 0.3238, 0.856], ["Ba", "1a", 0.7265, 0.5164, 0.4435], ["Ba", "1a", 0.8129, 0.6518, 0.7078], ["Ba", "1a", 0.8212, 0.7292, 0.0651], ["Ta", "1a", 0.0886, 0.2238, 0.5696], ["Ta", "1a", 0.312, 0.6158, 0.7481], ["Ta", "1a", 0.4059, 0.8236, 0.3522], ["Ta", "1a", 0.4842, 0.0419, 0.958], ["Ta", "1a", 0.7188, 0.4259, 0.1355], ["Ta", "1a", 0.9345, 0.8238, 0.3555], ["O", "1a", 0.0444, 0.757, 0.1625], ["O", "1a", 0.0629, 0.0976, 0.7326], ["O", "1a", 0.1309, 0.5811, 0.708], ["O", "1a", 0.14, 0.826, 0.3619], ["O", "1a", 0.1539, 0.2983, 0.3801], ["O", "1a", 0.1444, 0.792, 0.8286], ["O", "1a", 0.2495, 0.0081, 0.4444], ["O", "1a", 0.3347, -0.025, 0.9274], ["O", "1a", 0.2962, 0.5026, 0.9052], ["O", "1a", 0.3294, 0.1886, 0.557], ["O", "1a", 0.3234, 0.1962, 0.0821], ["O", "1a", 0.3462, 0.7317, 0.5378], ["O", "1a", 0.4271, 0.9153, 0.166], ["O", "1a", 0.4283, 0.444, 0.6239], ["O", "1a", 0.4964, 0.4307, 0.1338], ["O", "1a", 0.5231, 0.1556, 0.8021], ["O", "1a", 0.5175, 0.6407, 0.2605], ["O", "1a", 0.5368, 0.6213, 0.7149], ["O", "1a", 0.6174, 0.8238, 0.3449], ["O", "1a", 0.7063, 0.8659, 0.8731], ["O", "1a", 0.6578, 0.3495, 0.3242], ["O", "1a", 0.6949, 0.0293, 0.9948], ["O", "1a", 0.7335, 0.5574, 0.9745], ["O", "1a", 0.7642, 0.8891, 0.547], ["O", "1a", 0.8335, 0.0135, 0.2883], ["O", "1a", 0.8809, 0.2655, 0.0267], ["O", "1a", 0.8954, 0.4684, 0.1641], ["O", "1a", 0.8858, 0.209, 0.5529], ["O", "1a", 0.9556, 0.3857, 0.6783], ["O", "1a", 0.9594, 0.6332, 0.4192]], "relaxed_in": "r²SCAN", "before_relaxation": {"source": "a guess, made by putting other elements into another crystal's structure, and relaxing or resizing it with learned potentials", "space_group": "P1", "cell": {"a": 9.042, "b": 10.575, "c": 10.585, "alpha": 79.56, "beta": 64.81, "gamma": 64.91}, "sites": [["Ba", "1a", 0, 0, 0], ["Ba", "1a", 0.0007, 0.9113, 0.656], ["Ba", "1a", 0.0957, 0.122, 0.2617], ["Ba", "1a", 0.1668, 0.3218, 0.8445], ["Ba", "1a", 0.1802, 0.4677, 0.1737], ["Ba", "1a", 0.3111, 0.5124, 0.4442], ["Ba", "1a", 0.4053, 0.7275, 0.044], ["Ba", "1a", 0.4236, 0.9143, 0.6614], ["Ba", "1a", 0.5166, 0.1316, 0.2608], ["Ba", "1a", 0.6466, 0.1722, 0.5297], ["Ba", "1a", 0.6573, 0.3203, 0.8588], ["Ba", "1a", 0.7375, 0.5149, 0.4453], ["Ba", "1a", 0.8257, 0.6425, 0.7047], ["Ba", "1a", 0.8332, 0.7306, 0.0443], ["Ta", "1a", 0.1031, 0.2125, 0.5705], ["Ta", "1a", 0.3241, 0.6025, 0.744], ["Ta", "1a", 0.4266, 0.8184, 0.3516], ["Ta", "1a", 0.5012, 0.0377, 0.959], ["Ta", "1a", 0.7212, 0.4291, 0.1346], ["Ta", "1a", 0.9497, 0.82, 0.3521], ["O", "1a", 0.0502, 0.7537, 0.1596], ["O", "1a", 0.0858, 0.0834, 0.7323], ["O", "1a", 0.1208, 0.5977, 0.718], ["O", "1a", 0.1552, 0.8254, 0.3554], ["O", "1a", 0.1641, 0.2951, 0.3836], ["O", "1a", 0.1727, 0.7882, 0.828], ["O", "1a", 0.2723, 0.0021, 0.4454], ["O", "1a", 0.293, 0.0103, 0.9682], ["O", "1a", 0.306, 0.489, 0.9042], ["O", "1a", 0.3381, 0.1886, 0.5641], ["O", "1a", 0.3427, 0.1996, 0.0877], ["O", "1a", 0.3571, 0.7248, 0.5351], ["O", "1a", 0.4471, 0.9135, 0.1687], ["O", "1a", 0.4792, 0.4398, 0.6161], ["O", "1a", 0.497, 0.437, 0.1326], ["O", "1a", 0.5284, 0.152, 0.7999], ["O", "1a", 0.5295, 0.6369, 0.2577], ["O", "1a", 0.5399, 0.6293, 0.7198], ["O", "1a", 0.6383, 0.8114, 0.3487], ["O", "1a", 0.6568, 0.8524, 0.8754], ["O", "1a", 0.6615, 0.3463, 0.3216], ["O", "1a", 0.7011, 0.0362, 0.9961], ["O", "1a", 0.738, 0.5574, 0.9724], ["O", "1a", 0.7819, 0.8853, 0.5435], ["O", "1a", 0.8495, 0.011, 0.2849], ["O", "1a", 0.8784, 0.2693, 0.023], ["O", "1a", 0.9014, 0.4708, 0.1601], ["O", "1a", 0.9137, 0.1824, 0.5488], ["O", "1a", 0.9588, 0.3722, 0.6836], ["O", "1a", 0.9794, 0.6277, 0.4176]]}}, "notes_on_the_results": {"notes": ["DFT reaches this structure both by itself and after a learned potential has taken the relaxation's first steps. No distortion of lower symmetry was looked for, except any that an order of spins or orbitals brings, so the crystal may be unstable against one.", "The lowest orders that were compared lie within 1 meV per magnetic atom of each other, so in this method the crystal would order only below about 10 K, if at all, unless other pairs of spins couple more strongly.", "The crystal's relaxation moved far from the starting structure.", "Through its 7 to 12 O, each Ba shares faces with 4 to 8 Ba and 0 to 4 Ta, edges with 0 to 5 Ba and 0 to 2 Ta, and corners with 2 to 10 Ba and 0 to 5 Ta. Through its 5 to 6 O, each Ta shares faces with 0 to 8 Ba, edges with 0 to 8 Ba, and corners with 0 to 6 Ba and 1 to 5 Ta (Ta–O–Ta 166 to 176°).", "The magnetic order is undecided, since the lowest states are too close to rank with confidence.", "The band gap is indirect, from the zone-boundary point k = (0, 0.5, 0) to the zone-boundary point k = (0.5, 0, 0.5). Both edges of the gap belong to the minority spin. The least direct gap within one spin lies at the zone-boundary point k = (0, 0.5, 0). Here k is in the reciprocal axes of the conventional cell."]}, "run_times": {"relaxation_and_ground_state": ["The learned potential PET-MAD, first guess at the structure, which DFT may not use (50 atoms): 16 s on 4 vCPUs (Intel Xeon).", "r²SCAN single point, 28 runs: from 28 s (50 atoms, 3×3×3 k-mesh, light settings) to 5.7 min (100 atoms, 32 k-points, spin-polarised) on 16 vCPUs (AMD EPYC), summing to 46 min.", "r²SCAN relaxation, 2 runs (50 atoms, spin-polarised): 4.5 min (3×3×3 k-mesh, 12 steps) and 17 min (72 k-points, 18 steps) on 16 vCPUs (AMD EPYC).", "r²SCAN single point, 18 runs (spin-polarised, light settings): from 1.8 min (50 atoms, 3×3×3 k-mesh) to 6.9 min (100 atoms, 12 k-points) on 16 vCPUs (AMD EPYC), summing to 80 min.", "r²SCAN single point with band energies, 3 runs (50 atoms, spin-polarised): from 88 s (3×3×3 k-mesh, bands at 14 k-points) to 6.4 min (4×4×4 k-mesh, bands at 125 k-points) on 16 vCPUs (AMD EPYC), summing to 12 min.", "r²SCAN+SOC single point with band energies (50 atoms, 3×3×3 k-mesh, bands at 14 k-points): 37 min on 16 vCPUs (AMD EPYC).", "Together these used 52 vCPU-hours."]}}